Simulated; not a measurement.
{"formula": "BaZr(AsO4)2", "space_group": "P-3", "property": "refractive index and optical absorption", "method": {"name": "r²SCAN by independent particles, moved to HSE06's gap, without excitons, local fields, phonons or spin–orbit coupling", "program": "dft", "known_error": "In our tests on 54 crystals with direct gaps over 1.2 eV, it missed the refractive index measured below the gap by 3% on average, while Abbe numbers were about a quarter too high, and absorption near the edge was often only half the measured."}, "notes": ["The onsets share the error of HSE06's gap. In our tests on 19 crystals other than halides to which it gave over 6 eV, HSE06 missed the measured gap, mostly an edge of absorption, by 0.65 eV on average, and was usually too narrow.", "The remaining notes are on the crystal's structure and ground state.", "The gap in r²SCAN is typically 20 to 30% too narrow, by our tests."], "structure": {"cell": {"a": 5.313, "c": 7.695}, "sites": [["Ba", "1a", 0, 0, 0], ["Zr", "1b", 0, 0, 0.5], ["As", "2d", "1/3", "2/3", 0.2557], ["O", "2d", "1/3", "2/3", 0.0407], ["O", "6g", 0.0805, 0.3361, 0.3307]], "relaxed_in": "r²SCAN", "starting_structure": "a calculated one from the Alexandria database"}, "values": {"refractive_index_at_long_wavelengths": 1.75, "electronic_permittivity": 3.07, "refractive_index_at_589_nm": 1.78, "refractive_index_at_589_nm_by_polarisation": {"across c": 1.76, "along c": 1.8}, "birefringence_at_long_wavelengths": 0.033, "birefringence_at_589_nm": 0.034, "abbe_number": 47, "onset_of_direct_absorption_at_1_per_μm_eV": 6.2, "onset_above_band_gap_eV": 0.13, "onset_of_direct_absorption_at_10_per_μm_eV": 6.58, "direct_absorption_at_589_nm_per_μm": 0, "efficiency_of_an_ideal_solar_cell_0.5_μm_thick_by_direct_absorption_percent": 0.0}, "ground_state": {"method": "r²SCAN", "program": "dft", "energy_above_hull_meV_per_atom": 14, "magnetic_order": "none"}, "notes_on_the_results": {"notes": ["Every transition is moved up by 1.20 eV, which makes the least direct gap 6.17 eV, as in HSE06. The band gap in HSE06 is 6.07 eV, and without phonons nothing is absorbed between the two.", "The transition across r²SCAN's least direct gap, at Γ, is weak: its Kane energy 2|p|²/m is 0.02 eV, as a mean over polarisations (0.03 across c and 0.00 along c). That is summed over the 2 transitions within about 0.03 eV of the lowest. The first transition at that point whose mean Kane energy is 1 eV or more lies 0.37 eV higher.", "Up to 13 eV, the mean ε₂, smoothed by 0.1 eV, has peaks of 3.5 at 7.4 eV, 4.1 at 9.0 eV, 3.0 at 10.7 eV and 2.9 at 11.4 eV.", "The remaining notes are on the crystal's structure and ground state.", "The crystal lies 14 meV per atom above another structure of this formula, one from the Materials Project in space group C2/m."]}, "run_times": {"this_property": ["HSE06 single point with band energies (12 atoms, 24 k-points, bands at 2 k-points): 14 s on 16 vCPUs (AMD EPYC).", "r²SCAN single point with independent-particle optics (12 atoms, 81 k-points, 100 bands, k·p interpolation between the k-points): 27 s on 4 vCPUs (AMD EPYC).", "r²SCAN single point with independent-particle optics (12 atoms, 81 k-points, 1 k-point for the optics, 35 empty bands): 11 s on 4 vCPUs (AMD EPYC).", "Together these used 6.3 vCPU-minutes."]}}